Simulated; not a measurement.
{"formula": "KYS2", "space_group": "R-3m", "property": "Seebeck coefficient against doping and temperature", "of": {"carriers": "electrons"}, "method": {"name": "Boltzmann equation at a constant relaxation time, on HSE06's bands with spin–orbit coupling, as our own script fitted them to its levels and r²SCAN's", "program": "The DFT code and BoltzTraP2 26.3.1", "known_error": "In our only tests with gaps over 1 eV in r²SCAN, on three oxides and TiCoSb, whose gaps reach 2.2 eV, it fell short of all 14 measured coefficients, typically by a third."}, "notes": ["BoltzTraP2 interpolated the bands from 231 k-points that symmetry leaves distinct, and misses further points near the edges by about 1 meV.", "Each mass is that of one parabolic band with as many electrons and the same conductivity or Seebeck coefficient.", "The values without an axis are for grains of all orientations side by side.", "While one sign of carrier conducts, the coefficient depends on how the relaxation time changes with energy, and not on its length. The second set of values has scattering in proportion to the density of states, which in doped crystals missed measurements by more, nearly always falling short, and sometimes had the wrong sign.", "The highest power factor is sought among the dopings of 10¹⁷ to 10²¹ per cm³ that give the coefficient the carriers' own sign, and leave the Fermi level within 0.5 eV of the gap.", "Doping only moves the Fermi level in the static crystal's bands, which is crude at 10²¹ per cm³. Phonon drag and polarons are left out, and whether the crystal can be so doped or so heated isn't calculated.", "The remaining notes are on the crystal's structure and ground state.", "The gap in r²SCAN+rVV10 is typically 20 to 30% too narrow, by our tests."], "structure": {"cell": {"a": 4.025, "c": 21.805}, "sites": [["K", "3a", 0, 0, 0], ["Y", "3b", 0, 0, 0.5], ["S", "6c", 0, 0, 0.2348]], "relaxed_in": "r²SCAN+rVV10", "starting_structure": "a measured one from the Crystallography Open Database"}, "values": {"net_doping_per_cm3": [1e+18, 1e+19, 1e+20, 1e+21], "seebeck_coefficient_microvolt_per_K": {"300 K": [-536, -339, -156, -43], "600 K": [-627, -430, -237, -84], "900 K": [-682, -484, -289, -119]}, "seebeck_coefficient_with_scattering_by_density_of_states_microvolt_per_K": {"300 K": [-486, -291, -117, -23], "600 K": [-576, -379, -190, -49], "900 K": [-628, -431, -237, -75]}, "seebeck_coefficient_by_axis_microvolt_per_K": {"a": {"300 K": [-537, -340, -157, -45], "600 K": [-629, -431, -239, -88], "900 K": [-686, -488, -293, -126]}, "c": {"300 K": [-534, -337, -154, -39], "600 K": [-622, -424, -231, -72], "900 K": [-669, -471, -276, -97]}}, "conductivity_over_relaxation_time_1e18_per_ohm_m_s": {"300 K": [0.051, 0.5, 5.0, 45], "600 K": [0.049, 0.49, 4.8, 44], "900 K": [0.047, 0.47, 4.6, 43]}, "conductivity_over_relaxation_time_by_axis_1e18_per_ohm_m_s": {"a": {"300 K": [0.056, 0.56, 5.6, 52], "600 K": [0.055, 0.55, 5.4, 51], "900 K": [0.053, 0.53, 5.3, 51]}, "c": {"300 K": [0.039, 0.39, 3.8, 32], "600 K": [0.036, 0.36, 3.6, 30], "900 K": [0.034, 0.33, 3.3, 28]}}, "fermi_level_above_the_conduction_band_bottom_eV": {"300 K": [-0.1, -0.04, 0.04, 0.24], "600 K": [-0.25, -0.13, 0.0, 0.23], "900 K": [-0.42, -0.24, -0.05, 0.21]}, "conductivity_mass_in_electron_masses": {"300 K": [0.56, 0.56, 0.57, 0.62], "600 K": [0.58, 0.58, 0.59, 0.63], "900 K": [0.6, 0.6, 0.61, 0.65]}, "seebeck_mass_in_electron_masses": {"300 K": [1.4, 1.4, 1.4, 1.5], "600 K": [1.4, 1.4, 1.4, 1.5], "900 K": [1.4, 1.4, 1.4, 1.5]}, "highest_power_factor_over_relaxation_time_1e10_W_per_m_K2_s": {"300 K": 12, "600 K": 34, "900 K": 62}, "doping_at_that_power_factor_per_cm3": {"300 K": 1e+20, "600 K": 4e+20, "900 K": 8e+20}, "seebeck_coefficient_at_that_power_factor_microvolt_per_K": {"300 K": -131, "600 K": -131, "900 K": -134}, "gap_of_these_bands_eV": 3.24}, "ground_state": {"method": "r²SCAN+rVV10", "program": "dft", "energy_above_hull_meV_per_atom": 0, "magnetic_order": "none"}, "notes_on_the_results": {"notes": ["The bands are r²SCAN's, corrected by a fit to HSE06's own levels at 58 k-points. Near the edges the fit misses a point that is left out of it by about 1 meV, on average.", "The bands have a gap of 3.24 eV, against a gap of 2.67 eV in r²SCAN with spin–orbit coupling.", "Within 0.3 eV of their bottom, the conduction bands have minima at the zone-boundary point k = (0, 0.5, 1) (3 valleys). Here k is in the reciprocal axes of the conventional cell. Valleys with a barrier of under 15 meV between them count as one."]}, "run_times": {"this_property": ["r²SCAN single point, 2 runs (4 atoms): 3 s (108 k-points) and 5 s (400 k-points) on 4 vCPUs (AMD EPYC).", "r²SCAN single point with band energies, 2 runs (4 atoms, 108 k-points): 5 s (bands at 8 k-points) and 6 s (bands at 68 k-points) on 4 vCPUs (AMD EPYC).", "r²SCAN+SOC single point with band energies, 2 runs (4 atoms, 108 k-points): 6 s (bands at 10 k-points) and 16 s (bands at 50 k-points) on 4 vCPUs.", "r²SCAN+SOC single point with band energies, 2 runs (4 atoms, 108 k-points): 6 s (bands at 88 k-points) and 8 s (bands at 133 k-points) on 16 vCPUs (AMD EPYC).", "Gaussian-process model of a hybrid's correction to the bands, 3 runs: 2 s each on 4 vCPUs (AMD EPYC), summing to 6 s.", "HSE06+SOC single point with band energies, 2 runs (4 atoms, 50 k-points, light settings): 30 s (bands at 20 k-points) and 33 s (bands at 28 k-points) on 16 vCPUs (AMD EPYC).", "BoltzTraP2, band interpolation and Boltzmann transport (4 atoms, 4 bands, 231 irreducible k-points): 6 s on 4 vCPUs (AMD EPYC).", "BoltzTraP2, band interpolation and search for valleys (4 atoms, 4 bands, 231 irreducible k-points): 4 s on 4 vCPUs (AMD EPYC).", "Together these used 24 vCPU-minutes."]}}